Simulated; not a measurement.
{"material": "amorphous Pr₀.₇Be₀.₃O₁.₃₅ on InGaAs₂", "family": "amorphous insulators on silicon, germanium and other cubic channels", "design": {"channel": "InGaAs2", "host": "Pr", "guest": "Be", "share": 0.3, "nitrogen": 0}, "what": "one cell of amorphous Pr₀.₇Be₀.₃O₁.₃₅", "formula": "Be13Pr30O58", "method": "Quenched from the melt with the learned potential PET-MAD, which also gave the vibrations, and relaxed with its cell in r²SCAN (our DFT code). The gap with vibrations is from one snapshot, so its difference from the gap at rest is noisy. A gap is at Γ. It passes over one filled level for every 20 anions, and up to as many empty ones that are spread over fewer than ten atoms. The optical permittivity is from r²SCAN in VASP.", "check_against_measurements": {"summary": "This method failed its check, against internal photoemission from one group on 12 channels and photoemission from seven groups on silicon. Between channels, a change in the insulator's conduction edge over the channel's valence edge was 0.68 eV off (root mean square), where 0.5 was allowed and predicting no change gives 0.70. A change of insulator was 0.69 eV off for electrons, against 0.64, and 0.87 for holes, against 0.92. Without silica, both were about twice as far off as predicting no change. Against internal photoemission, the conduction edges of insulators other than silica lay 0.5 eV too low on silicon, on average, and 0.5 eV too high on germanium. Barriers for holes were 0.7 eV too high on average, and Al₂O₃'s and HfO₂'s on silicon 0.9 to 2.3 eV too high. Nine of the alloy channels weren't compared, SiGe among them. The channel's gap, which the barrier for electrons subtracts, is unchecked, as are the density, the permittivity and the bonds.", "properties": {}}, "known_limit": "Where our DFT code holds a lanthanide's 4f shell in the core, it uses pslibrary's PAW files with an added f projector. That projector was set by agreement with VASP, so a repeat in VASP isn't wholly independent.", "caveats": ["The learned potential treated Pr as La. DFT has Pr with its 4f shell in the core, so the edges leave out any 4f levels.", "By our own rule, a cell is partly crystallised if its cations' strongest Bragg peak is over half a perfect crystal's. Glassy ones have 0.15 to 0.4 of it, and some lie between.", "The hybrid's gaps of these glasses can miss those of real films by about 2 eV either way. Silica's is 9.9 eV against a measured 8.9 (Afanas'ev and Stesmans, 2000)."], "quench_ps": 14.7, "partly_crystallised": false, "density_g_cm3": 5.892, "optical_permittivity_zz": 3.992, "gap_ev": {"r2scan": 3.999, "hse06": 4.968, "dielectric_dependent_pbe0": 5.711, "dielectric_dependent_pbe0_with_vibrations": 5.546}, "cations": {"Be": {"anions_around": 3.308, "median_bond_angstrom": 1.566}, "Pr": {"anions_around": 6.867, "median_bond_angstrom": 2.452}}, "largest_force_left_ev_angstrom": 0.05, "structure_from_learned_potential": {"lattice_angstrom": [[11.487, 0.0, 0.0], [0.0, 11.487, 0.0], [0.0, 0.0, 11.487]], "sites_fractional": [["O", 0.3063, 0.4123, 0.5877], ["O", 0.4167, 0.9319, 0.6544], ["O", 0.1452, 0.8384, 0.9433], ["O", 0.7067, 0.9203, 0.92], ["Pr", 0.0353, 0.7573, 0.5446], ["O", 0.863, 0.5549, 0.1197], ["O", 0.4894, 0.2527, 0.7815], ["O", 0.405, 0.6357, 0.3933], ["O", 0.4051, 0.9862, 0.9164], ["Be", 0.4264, 0.9511, 0.2817], ["Be", 0.7772, 0.7892, 0.4797], ["O", 0.0076, 0.6038, 0.9414], ["O", 0.3343, 0.2711, 0.9994], ["Be", 0.1893, 0.9398, 0.3738], ["O", 0.1686, 0.058, 0.4263], ["O", 0.9153, 0.2233, 0.5864], ["Be", 0.5645, 0.3595, 0.7153], ["O", 0.6339, 0.0089, 0.7193], ["Pr", 0.8449, 0.5637, 0.3288], ["O", 0.6688, 0.8457, 0.4241], ["Pr", 0.9058, 0.8138, 0.8167], ["Pr", 0.017, 0.4487, 0.5818], ["Pr", 0.3655, 0.5956, 0.6695], ["Pr", 0.7415, 0.7192, 0.0602], ["O", 0.5409, 0.7244, 0.0339], ["Be", 0.2417, 0.3039, 0.5414], ["Pr", 0.2529, 0.8771, 0.7574], ["Pr", 0.4931, 0.5363, 0.9511], ["O", 0.3592, 0.7238, 0.8348], ["O", 0.6667, 0.6619, 0.2613], ["Pr", 0.5435, 0.8442, 0.8207], ["O", 0.9943, 0.6378, 0.7136], ["O", 0.9225, 0.8508, 0.0267], ["Pr", 0.2869, 0.9427, 0.0738], ["Be", 0.416, 0.3753, 0.5075], ["O", 0.1544, 0.222, 0.2311], ["Be", 0.9906, 0.5506, 0.8191], ["Pr", 0.9344, 0.8968, 0.2686], ["Pr", 0.1058, 0.2086, 0.0258], ["Pr", 0.4683, 0.8144, 0.4888], ["O", 0.4266, 0.0573, 0.183], ["Pr", 0.7241, 0.323, 0.5038], ["O", 0.8312, 0.5022, 0.5284], ["O", 0.0811, 0.5722, 0.425], ["Pr", 0.7077, 0.587, 0.6849], ["Pr", 0.8584, 0.2568, 0.8016], ["Be", 0.7191, 0.0305, 0.8262], ["Pr", 0.5137, 0.1571, 0.9807], ["O", 0.0816, 0.9988, 0.0967], ["O", 0.6894, 0.4097, 0.3206], ["O", 0.8574, 0.0919, 0.2417], ["O", 0.5116, 0.8426, 0.2466], ["O", 0.6714, 0.1292, 0.4831], ["O", 0.3923, 0.3511, 0.3778], ["O", 0.2971, 0.9083, 0.3009], ["O", 0.5291, 0.3456, 0.5695], ["O", 0.5453, 0.7079, 0.6445], ["O", 0.7357, 0.6836, 0.8528], ["O", 0.1267, 0.1794, 0.8126], ["O", 0.8597, 0.0316, 0.7858], ["Pr", 0.9935, 0.1762, 0.3629], ["Be", 0.6488, 0.7978, 0.2857], ["O", 0.2483, 0.7488, 0.5932], ["O", 0.9405, 0.3686, 0.2927], ["Pr", 0.2105, 0.6286, 0.9811], ["O", 0.3594, 0.4893, 0.1114], ["Pr", 0.7764, 0.3466, 0.137], ["Pr", 0.6444, 0.0512, 0.2931], ["Pr", 0.2933, 0.3041, 0.793], ["O", 0.3318, 0.751, 0.1212], ["O", 0.979, 0.4226, 0.7814], ["Pr", 0.3198, 0.1643, 0.3348], ["O", 0.0884, 0.617, 0.161], ["O", 0.1565, 0.4008, 0.0628], ["O", 0.9387, 0.9944, 0.4519], ["O", 0.2977, 0.4953, 0.8491], ["O", 0.1059, 0.8361, 0.3663], ["O", 0.7364, 0.8794, 0.2018], ["O", 0.9091, 0.238, 0.0084], ["Be", 0.9843, 0.5866, 0.0739], ["Pr", 0.237, 0.6972, 0.3036], ["O", 0.6145, 0.451, 0.0791], ["O", 0.8758, 0.7485, 0.3985], ["Pr", 0.8165, 0.0491, 0.0402], ["O", 0.4653, 0.0177, 0.4048], ["Pr", 0.5161, 0.5033, 0.2676], ["O", 0.534, 0.4905, 0.7589], ["Pr", 0.0903, 0.1027, 0.6254], ["Be", 0.4676, 0.7691, 0.1364], ["Pr", 0.4934, 0.114, 0.6144], ["Be", 0.2908, 0.3858, 0.0577], ["O", 0.8119, 0.7959, 0.6111], ["O", 0.6575, 0.1713, 0.1314], ["O", 0.7078, 0.3571, 0.7085], ["O", 0.2863, 0.19, 0.5996], ["Be", 0.0493, 0.8925, 0.0198], ["O", 0.0594, 0.9086, 0.6861], ["O", 0.1301, 0.3068, 0.4724], ["Pr", 0.1299, 0.428, 0.2688], ["Pr", 0.7984, 0.0087, 0.5891], ["O", 0.7017, 0.15, 0.8969]]}, "structure_after_r2scan": {"lattice_angstrom": [[11.527, -0.002, 0.084], [-0.002, 11.476, 0.093], [0.084, 0.093, 11.234]], "sites_fractional": [["O", 0.308, 0.4131, 0.5886], ["O", 0.4197, 0.9312, 0.6554], ["O", 0.1482, 0.8368, 0.9451], ["O", 0.7088, 0.9135, 0.9225], ["Pr", 0.0324, 0.7668, 0.5396], ["O", 0.8605, 0.5565, 0.1184], ["O", 0.4914, 0.2456, 0.781], ["O", 0.4099, 0.632, 0.4016], ["O", 0.4068, 0.9815, 0.9187], ["Be", 0.427, 0.9569, 0.2819], ["Be", 0.7786, 0.7927, 0.4814], ["O", 0.0065, 0.6141, 0.9385], ["O", 0.3322, 0.2721, 0.9991], ["Be", 0.1913, 0.9378, 0.3735], ["O", 0.1687, 0.056, 0.4264], ["O", 0.9149, 0.2167, 0.586], ["Be", 0.5646, 0.3555, 0.7152], ["O", 0.6359, 0.0051, 0.7191], ["Pr", 0.836, 0.5658, 0.3278], ["O", 0.6694, 0.8486, 0.4265], ["Pr", 0.9101, 0.8099, 0.8176], ["Pr", 0.0137, 0.4528, 0.5817], ["Pr", 0.3675, 0.5956, 0.6654], ["Pr", 0.7384, 0.7229, 0.0592], ["O", 0.5396, 0.7252, 0.0307], ["Be", 0.2432, 0.3068, 0.5388], ["Pr", 0.2556, 0.8711, 0.7552], ["Pr", 0.4864, 0.5409, 0.9514], ["O", 0.3607, 0.7191, 0.8368], ["O", 0.6619, 0.6641, 0.2621], ["Pr", 0.5448, 0.8412, 0.8188], ["O", 0.0003, 0.637, 0.7068], ["O", 0.9255, 0.8547, 0.03], ["Pr", 0.2857, 0.9367, 0.0777], ["Be", 0.418, 0.3739, 0.5075], ["O", 0.1504, 0.2242, 0.2311], ["Be", 0.99, 0.5524, 0.8184], ["Pr", 0.9362, 0.8974, 0.2636], ["Pr", 0.1034, 0.2125, 0.0222], ["Pr", 0.4663, 0.817, 0.4861], ["O", 0.4197, 0.0613, 0.1801], ["Pr", 0.7272, 0.3223, 0.5024], ["O", 0.8284, 0.5032, 0.53], ["O", 0.0861, 0.5766, 0.4266], ["Pr", 0.7046, 0.5811, 0.6877], ["Pr", 0.8545, 0.2544, 0.8011], ["Be", 0.718, 0.0254, 0.8285], ["Pr", 0.5089, 0.1533, 0.9835], ["O", 0.0855, 0.003, 0.0935], ["O", 0.6849, 0.4124, 0.3217], ["O", 0.858, 0.0902, 0.244], ["O", 0.5138, 0.8482, 0.2459], ["O", 0.6759, 0.1285, 0.4832], ["O", 0.3915, 0.3498, 0.3762], ["O", 0.3038, 0.9032, 0.3086], ["O", 0.5318, 0.3437, 0.5673], ["O", 0.5469, 0.7062, 0.6445], ["O", 0.7409, 0.6811, 0.8518], ["O", 0.1341, 0.1825, 0.8123], ["O", 0.8619, 0.0319, 0.7904], ["Pr", 0.9945, 0.1735, 0.3635], ["Be", 0.6496, 0.8, 0.2864], ["O", 0.254, 0.7525, 0.582], ["O", 0.9312, 0.3677, 0.3015], ["Pr", 0.2084, 0.6275, 0.9844], ["O", 0.3538, 0.489, 0.1146], ["Pr", 0.7708, 0.3471, 0.1367], ["Pr", 0.6468, 0.0471, 0.2953], ["Pr", 0.3009, 0.3048, 0.7888], ["O", 0.3337, 0.7451, 0.1257], ["O", 0.9698, 0.425, 0.7854], ["Pr", 0.3166, 0.1663, 0.3344], ["O", 0.0853, 0.6164, 0.1643], ["O", 0.1529, 0.4056, 0.0583], ["O", 0.9457, 0.9867, 0.4534], ["O", 0.2948, 0.495, 0.8489], ["O", 0.1071, 0.8369, 0.3554], ["O", 0.7374, 0.8807, 0.1998], ["O", 0.9059, 0.2378, 0.0074], ["Be", 0.9824, 0.591, 0.074], ["Pr", 0.2378, 0.6926, 0.3132], ["O", 0.6111, 0.4507, 0.0757], ["O", 0.8745, 0.7485, 0.3964], ["Pr", 0.8144, 0.049, 0.0392], ["O", 0.4663, 0.0235, 0.405], ["Pr", 0.5122, 0.5022, 0.2676], ["O", 0.5309, 0.4854, 0.7597], ["Pr", 0.0939, 0.1045, 0.6275], ["Be", 0.4684, 0.7695, 0.1379], ["Pr", 0.4984, 0.1121, 0.6106], ["Be", 0.2866, 0.387, 0.0554], ["O", 0.8185, 0.8014, 0.6135], ["O", 0.6569, 0.1713, 0.1324], ["O", 0.7066, 0.3569, 0.7096], ["O", 0.2922, 0.1905, 0.591], ["Be", 0.052, 0.8959, 0.0183], ["O", 0.0638, 0.9099, 0.6882], ["O", 0.1284, 0.3084, 0.4763], ["Pr", 0.1196, 0.4279, 0.2679], ["Pr", 0.8027, 0.0114, 0.5917], ["O", 0.6983, 0.1455, 0.8964]]}, "run_times": ["r²SCAN and HSE06 on the channel's crystal in our DFT code (8 atoms): 279 s on 16 vCPUs (AMD EPYC).", "melt, quench and vibrations of the glass with PET-MAD, 6 runs (101 atoms): 842 to 1,648 s each on 4 vCPUs (AMD EPYC, Intel Xeon).", "r²SCAN relaxation of the glass in our DFT code, 6 runs (101 atoms): 229 to 1,074 s each on 16 vCPUs (AMD EPYC, Intel Xeon).", "levels of the glass in our DFT code, once with HSE06 and twice with dielectric-dependent PBE0, 6 runs (101 atoms): 242 to 368 s each on 16 vCPUs (Intel Xeon).", "melt and quench of the insulator on the channel with PET-MAD, 10 runs (241 atoms): 451 to 1,499 s each on 16 vCPUs (AMD EPYC, Intel Xeon).", "r²SCAN relaxation of the stack in our DFT code, 10 runs (241 atoms): 397 to 1,358 s each on 16 vCPUs (AMD EPYC, Intel Xeon)."]}